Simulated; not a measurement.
{"formula": "V2MoPt", "space_group": "P4/mmm", "property": "electric field gradients and quadrupole couplings", "method": {"name": "r²SCAN", "program": "dft", "known_error": "These runs use the DFT code's usual PAW data, as the ground state did."}, "notes": ["The gradients are for atoms at rest. Vzz is the tensor's principal value of largest size. A coupling is the size of eQVzz/h, for the isotope's tabulated quadrupole moment Q (Stone, IAEA, INDC(NDS)-0833, 2021).", "Spin–orbit coupling is left out, which can move the gradients at and beside Pt. In our tests it moved some heavy elements' by next to nothing, and Bi's in Bi₂Se₃ by over half.", "We haven't compared a gradient at Pt with measurement, so the known error doesn't cover it.", "The gradients are those of the magnetic state, whose order, uneven filling of the orbitals or slight distortion can give a site a gradient or an asymmetry that the structure's symmetry forbids. Where it makes a site's atoms differ, the largest is given. An NQR line leaves out the hyperfine field of that order, which would split it.", "The remaining notes are on the crystal's structure and ground state.", "r²SCAN can give a metal moments that are too large, or that the real one lacks, and can choose the wrong order."], "caution": "Some of these results are doubtful; see the notes after them.", "structure": {"cell": {"a": 3.097, "c": 6.006}, "sites": [["V", "2g", 0, 0, 0.2378], ["Mo", "1c", 0.5, 0.5, 0], ["Pt", "1d", 0.5, 0.5, 0.5]], "relaxed_in": "r²SCAN", "starting_structure": "a calculated one from the Alexandria database"}, "values": {"sites": {"V": {"Vzz_1e21_V_per_m2": 0.99, "asymmetry": 0.0, "isotope": "51V", "quadrupole_coupling_size_MHz": 1.24, "highest_NQR_line_MHz": 0.266}, "Mo": {"Vzz_1e21_V_per_m2": 5.97, "asymmetry": 0.0, "isotope": "95Mo", "quadrupole_coupling_size_MHz": 3.17, "highest_NQR_line_MHz": 0.952}, "Pt": {"Vzz_1e21_V_per_m2": -16.2, "asymmetry": 0.0, "Vzz_axis": "along c (towards a neighbouring Mo)"}}}, "ground_state": {"method": "r²SCAN", "program": "dft", "energy_above_hull_meV_per_atom": 116, "magnetic_order": "antiferromagnetic", "kind_of_order_is_decided_in_this_method": false}, "notes_on_the_results": {"notes": ["By Löwdin's projections in the DFT code, Pt's d orbitals hold 8.92 electrons, and dxy + dx²−y² − (dxz + dyz)/2 − dz² is +0.10, with z along the axis of Vzz. These counts move charge from anions to cations, so they compare only between sites with like neighbours, and to about 0.03 electron. A positive imbalance makes Vzz more positive, but uneven p orbitals, which aren't counted, often outweigh it.", "The gradient at Pt is what is left of large parts that cancel.", "At V and Mo, a coarser mesh of k-points may change the gradient by up to a quarter, or by 0.04 × 10²¹ V/m² where it is small.", "The remaining notes are on the crystal's structure and ground state.", "The magnetic order is undecided, since the lowest states are too close to rank with confidence."]}, "run_times": {"this_property": ["r²SCAN single point with electric field gradients (8 atoms, 3,380 k-points, spin-polarised): 94 s on 16 vCPUs (Intel Xeon).", "r²SCAN single point with electric field gradients on a coarser k-mesh as a check (8 atoms, 1,734 k-points, spin-polarised): 2.9 min on 4 vCPUs (Intel Xeon).", "r²SCAN single point (8 atoms, 1,800 k-points, spin-polarised): 35 s on 16 vCPUs (Intel Xeon).", "Together these used 46 vCPU-minutes."]}}